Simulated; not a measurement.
{"formula": "Ba3Mn2Ge4O14", "space_group": "C2", "property": "magnetic ground state among collinear orders", "method": {"name": "r²SCAN+U (U = 1.7 eV on Mn)", "program": "dft", "known_error": "On oxides and halides with a U in our tests, it told rightly whether a magnet has a net moment or is an antiferromagnet in 158 of 184, missed measured ordered moments by 0.3 μB on average, and gave an order to 10 of 11 that really have none. Its competing phases and elements may have used one too. Put on one zero, their energies agreed within 0.13 meV per atom in nine of ten, but about one magnetic run in fifty ended in another state."}, "notes": ["The moments are spins alone, and a site's is that within a sphere whose radius is about 0.4 of its atom's shortest bond.", "A label such as Mn1 counts that element's sites, in the structure's order.", "In our tests on oxides, the gap in r²SCAN with a U missed measured ones by 0.5 eV on average, and was about as often too wide as too narrow."], "caution": "Some of these results are doubtful; see the notes after them.", "structure": {"cell": {"a": 15.162, "b": 8.155, "c": 5.404, "beta": 93.54}, "sites": [["Ba", "2a", 0, 0, 0], ["Ba", "4c", 0.2044, 0.6716, 0.9851], ["Mn", "2a", 0, 0.4705, 0], ["Mn", "2b", 0, 0.6573, 0.5], ["Ge", "4c", 0.1267, 0.349, 0.4575], ["Ge", "4c", 0.1667, 0.9653, 0.5107], ["O", "4c", 0.0566, 0.6354, 0.2015], ["O", "4c", 0.059, 0.2946, 0.2004], ["O", "4c", 0.088, 0.8471, 0.6449], ["O", "4c", 0.0942, 0.4916, 0.6705], ["O", "4c", 0.1557, 0.1685, 0.6333], ["O", "4c", 0.1747, 0.9644, 0.1961], ["O", "4c", 0.2294, 0.4084, 0.3301]], "relaxed_in": "r²SCAN+U (U = 1.7 eV on Mn)", "starting_structure": "a guess, made by putting other elements into another crystal's structure, and relaxing or resizing it with learned potentials"}, "values": {"magnetic_order": "ferromagnetic", "kind_of_order_is_decided_in_this_method": false, "net_moment_μB_per_formula_unit": 8.0, "magnetisation_T": 0.28, "site_moments_μB": {"Mn1": 3.35, "Mn2": 3.34, "O1": -0.04, "O4": 0.05}, "list_of_orders": [{"order": "spins opposed in none of the Mn1–Mn2 pairs at 3.10 Å, all at 7.16 Å and half at 8.29 Å", "energy_meV_per_magnetic_atom": -0.2}, {"order": "spins opposed in none of the Mn1–Mn2 pairs at 3.10 Å, none at 7.16 Å and all at 8.29 Å", "energy_meV_per_magnetic_atom": -0.1}, {"order": "parallel spins", "energy_meV_per_magnetic_atom": 0}, {"order": "spins opposed in 1/4 of the Mn1–Mn2 pairs at 3.10 Å, 3/4 at 7.16 Å and 1/4 at 8.29 Å", "energy_meV_per_magnetic_atom": 8.2}, {"order": "spins opposed in all of the Mn1–Mn2 pairs at 3.10 Å, none at 7.16 Å and half at 8.29 Å", "energy_meV_per_magnetic_atom": 38}]}, "ground_state": {"method": "r²SCAN+U", "program": "dft", "energy_above_hull_meV_per_atom": 0}, "notes_on_the_results": {"notes": ["By their coarse meshes of k-points, the list's energies can be several meV off.", "The magnetic order is undecided, since the lowest states are too close to rank with confidence. One of them has opposed spins and no net moment, and the values are for another.", "No state is clearly lower than this one, of those found from ten collinear starts. The list's distances and energies, per Mn, are from rougher runs with fewer k-points, on the structure relaxed from parallel spins. With the full k-points, and relaxed only where that promised a gain, the best other state lies 0.2 meV per Mn lower. That is so slight that parallel spins are shown by convention. The gap depends on the order: in r²SCAN+U and on the same k-points, another state, with opposed spins and no net moment, has a gap that is 0.13 eV wider. The list leaves out further states, from +16.6 up.", "The electrons with a U may settle in several states, and this is the lowest that a search found in this cell."]}}